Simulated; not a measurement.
{"formula": "CaAuZn4", "space_group": "Cmcm", "property": "relaxed structure and formation energy", "method": {"name": "r²SCAN", "program": "dft", "known_error": "On alloys and other crystals with few anions or none in our tests, it missed measured formation enthalpies by 0.05 eV per atom and volumes by 1.5% on average. Its competing phases and elements may have used any of our builds. Put on one zero, their energies agreed within 0.13 meV per atom in nine of ten, but about one magnetic run in fifty ended in another state."}, "notes": ["A learned potential took the relaxation's first steps, and DFT finished it. No distortion of lower symmetry was looked for, except any that an order of spins or orbitals brings, so the crystal may be unstable against one.", "The values with spin–orbit coupling rest on a further run, with no atom moved. All the others leave it out.", "The hull is built from a list of measured and predicted phases of these elements, in the same method. Most of those were relaxed by a learned potential and then loosely by DFT, which in a few left the potential's cell as it was.", "In our tests the cohesive energies of 22 transition metals missed by 0.4 eV per atom on average, and a compound carries its elements' errors in proportion.", "The states at the Fermi level are averaged over about 0.1 eV.", "A label such as Zn1 counts that element's sites, in the structure's order.", "The formation energy is relative to fcc Ca, fcc Au and hcp Zn.", "Our list of phases has no other structure of this formula, so none was compared."], "structure": {"cell": {"a": 4.228, "b": 15.743, "c": 6.615}, "sites": [["Ca", "4c", 0, 0.3769, 0.25], ["Au", "4c", 0, 0.7331, 0.25], ["Zn", "4a", 0, 0, 0], ["Zn", "4c", 0, 0.5674, 0.25], ["Zn", "8f", 0, 0.1648, 0.0598]], "relaxed_in": "r²SCAN", "before_relaxation": {"source": "a calculated one from the Alexandria database", "space_group": "Cmcm", "cell": {"a": 4.198, "b": 15.992, "c": 6.835}, "sites": [["Ca", "4c", 0, 0.3788, 0.25], ["Au", "4c", 0, 0.7348, 0.25], ["Zn", "4a", 0, 0, 0], ["Zn", "4c", 0, 0.5671, 0.25], ["Zn", "8f", 0, 0.1659, 0.0603]]}}, "values": {"formation_energy_eV_per_atom": -0.27, "energy_above_hull_meV_per_atom": 122, "cohesive_energy_eV_per_atom": 2.17, "band_gap_eV": 0.0, "states_at_fermi_level_per_eV_per_atom": 0.44, "unenhanced_sommerfeld_coefficient_mJ_per_K2_per_mol_of_atoms": 1.03, "density_g_per_cm3": 7.52, "volume_Å3_per_atom": 18.34, "magnetic_order": "none", "formation_energy_with_spin_orbit_eV_per_atom": -0.279, "band_gap_with_spin_orbit_eV": 0.0, "states_at_fermi_level_with_spin_orbit_per_eV_per_atom": 0.44, "dimensions_of_bonding": 3, "is_polar": false, "nearest_neighbours_Å": {"Zn–Zn": 2.52, "Au–Zn": 2.61, "Ca–Zn": 3.0}, "neighbours": {"Ca": "13 Zn at 3.00 to 3.57 Å and 2 Au at 3.10 Å", "Au": "7 Zn (3 at 2.61 and 4 at 2.68 Å) and 2 Ca at 3.10 Å", "Zn1": "8 Zn (2 at 2.62, 4 at 2.89 and 2 at 3.31 Å) and 4 Ca at 3.31 Å [distorted cuboctahedron]", "Zn2": "1 Au at 2.61 Å, 8 Zn (4 at 2.89 and 4 at 2.90 Å) and 3 Ca (1 at 3.00 and 2 at 3.42 Å)", "Zn3": "4 Zn (1 at 2.52, 1 at 2.62 and 2 at 2.90 Å), 3 Au (1 at 2.61 and 2 at 2.68 Å) and 3 Ca (2 at 3.02 and 1 at 3.57 Å) [2 more Zn at 3.51 Å]"}, "shortest_distances_of_other_pairs_Å": {"Au–Au": 3.96}, "lowest_mixture_of_other_formulas": [{"formula": "Ca4Zn51", "space_group": "R-3", "share_of_atoms": 0.539, "formation_energy_eV_per_atom": -0.196, "structure_is_from": "the Materials Project"}, {"formula": "Ca3Au4Zn4", "space_group": "Immm", "share_of_atoms": 0.431, "formation_energy_eV_per_atom": -0.619, "structure_is_by_analogy": true}, {"formula": "CaAuZn", "space_group": "Pnma", "share_of_atoms": 0.029, "formation_energy_eV_per_atom": -0.66, "structure_is_by_analogy": true}], "energy_above_that_mixture_meV_per_atom": 122}, "notes_on_the_results": {"notes": ["No lower state came from starting with parallel spins."]}, "run_times": {"relaxation_and_ground_state": ["The learned potential PET-MAD, first guess at the structure, which DFT may not use (12 atoms): 20 s on 4 vCPUs (Intel Xeon).", "r²SCAN single point, 5 runs (12 atoms): from 13 s (162 k-points, light settings) to 22 s (162 k-points, spin-polarised, light settings) on 4 vCPUs, summing to 95 s.", "r²SCAN relaxation (12 atoms, 162 k-points, 5 steps): 9 s on 16 vCPUs (Intel Xeon).", "r²SCAN single point with band energies (12 atoms, 216 k-points, bands at 217 k-points): 8 s on 16 vCPUs (AMD EPYC).", "r²SCAN single point with density of states (12 atoms, 135 k-points, 1,080-point k-mesh for the density of states): 7 s on 16 vCPUs (Intel Xeon).", "r²SCAN+SOC single point with density of states (12 atoms, 135 k-points, 1,080-point k-mesh for the density of states): 72 s on 16 vCPUs (Intel Xeon).", "Together these used 33 vCPU-minutes."]}}